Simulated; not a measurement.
{"material": "amorphous La₀.₈Si₀.₂O₁.₆ on monolayer WS₂", "family": "amorphous insulators on monolayer channels", "design": {"channel": "WS2", "host": "La", "guest": "Si", "share": 0.2, "nitrogen": 0}, "what": "one periodic stack of amorphous La₀.₈Si₀.₂O₁.₆ and monolayer WS₂, with two interfaces", "formula": "La32W12H8O68S24Si8", "method": "A stack is periodic, with one perfect trigonal prismatic sheet of 12 formula units between the two faces of a film of the insulator. The film was melted and quenched alone by the learned potential PET-MAD, with every mass set to 25 u, and four hydrogens on each face, which extra anions balance (two H₂O in an oxide). Restraints kept it within 21 Å, the anions apart, and each hydrogen on an anion near its face. That potential, with D3's dispersion, laid the sheet on the film and set the stack's height. Then r²SCAN+rVV10 relaxed its atoms for up to about eight steps at Γ, and r²SCAN at one other k-point lined up the sheet and the film's middle by the potentials at their atoms. The insulator's edges are medians over 6 cells of the glass alone, which PET-MAD quenched and r²SCAN relaxed. They are from PBE0 with 1/ε∞ of exact exchange, in one snapshot of PET-MAD's zero-point and 300 K vibrations. The sheet is cut from the 2H crystal, as r²SCAN+rVV10 relaxes that. Its edges are the free sheet's in HSE06, each moved as spin–orbit coupling moves r²SCAN's. The code is our DFT code, but for the crystal, the spin–orbit shifts and the glass's ε∞, which are VASP's.", "check_against_measurements": {"summary": "This method failed its check, against 20 barriers for holes by photoemission on MoS₂ and WS₂ of one or more layers. A change of insulator was 1.31 eV off (root mean square), where 0.5 was allowed and predicting no change gives 1.28. The values were 1.0 eV off, and the worst, one each of TiO₂ and ZnO, 2.5 eV. Three changes of channel on silica were 0.95 eV off, against 0.57. Six conduction edges by internal photoemission were from 0.4 eV too low to 1.4 eV too high. These figures are from before hydrogen was tethered to the anions in the melt. The channel's gap, which the barrier for electrons subtracts, is unchecked, as are the density, the permittivity and the bonds.", "properties": {}}, "caveats": ["The barriers rest on the dipoles of the film's faces, which the potential and the assumed amount of hydrogen set, and the standard errors leave that out. The potential feels no long-range field, and nothing keeps a film unpolarised. So a stack's barriers are for the film's middle, between faces whose own can differ by 2 eV. An insulator that is grown on a sheet may meet it quite differently, and its screening of the sheet's gap isn't included.", "A stack has a gap if r²SCAN gives it over 0.3 eV at its one k-point. The others are averaged in, and the mean is unsound if they are the majority.", "By our own rule, a cell is partly crystallised if its cations' strongest Bragg peak is over half a perfect crystal's. Glassy ones have 0.15 to 0.4 of it, and some lie between.", "The hybrid's gaps of these glasses can miss those of real films by about 2 eV either way. Silica's is 9.9 eV against a measured 8.9 (Afanas'ev and Stesmans, 2000).", "The quick quench leaves defects in some films, such as molecules of water, or silicon with under four anions."], "this_stack": {"electron_barrier_ev": 3.798, "hole_barrier_ev": -0.056, "r2scan_gap_at_one_k_point_ev": 1.165}, "mean_of_all_stacks": {"electron_barrier_ev": 3.402, "hole_barrier_ev": 0.341, "percent_with_a_gap": 100.0}, "partly_crystallised": false, "strongest_bragg_peak_of_the_cations": 0.3, "closest_pair_across_without_hydrogen": {"atoms": "S–O", "angstrom": 2.73}, "hydrogens_on_no_anion": 0, "oxygens_with_two_or_more_hydrogens": 0, "silicons_with_under_four_anions": 0, "quench_ps": 15.9, "structure_from_learned_potential": {"lattice_angstrom": [[10.97, 0.0, 0.0], [-5.485, 9.5, 0.0], [0.0, 0.0, 25.573]], "sites_fractional": [["W", 0.169, 0.6658, 0.0498], ["S", 0.8368, 0.3304, 0.9882], ["S", 0.8357, 0.3317, 0.1084], ["W", 0.3352, 0.9978, 0.0495], ["S", 0.0033, 0.665, 0.9877], ["S", 0.0011, 0.6642, 0.1103], ["W", 0.1691, 0.1643, 0.0496], ["S", 0.8351, 0.8313, 0.9876], ["S", 0.8352, 0.8308, 0.1102], ["W", 0.3359, 0.4971, 0.0497], ["S", 0.0015, 0.1631, 0.9891], ["S", 0.0018, 0.1642, 0.1105], ["W", 0.5011, 0.8305, 0.0502], ["S", 0.1701, 0.5002, 0.9893], ["S", 0.1692, 0.4979, 0.1098], ["W", 0.5028, 0.3317, 0.0488], ["S", 0.1688, 0.9982, 0.9885], ["S", 0.1685, 0.9979, 0.1105], ["W", 0.6694, 0.6639, 0.0491], ["S", 0.3348, 0.3312, 0.988], ["S", 0.3362, 0.3309, 0.1104], ["W", 0.8345, 0.9968, 0.0496], ["S", 0.5015, 0.6635, 0.9892], ["S", 0.5026, 0.664, 0.1107], ["W", 0.6679, 0.1637, 0.0493], ["S", 0.3357, 0.8309, 0.9889], ["S", 0.3352, 0.8319, 0.111], ["W", 0.8355, 0.4985, 0.0485], ["S", 0.5019, 0.164, 0.9883], ["S", 0.5022, 0.1653, 0.1102], ["W", 0.0019, 0.8312, 0.0491], ["S", 0.6693, 0.4978, 0.9872], ["S", 0.6694, 0.4975, 0.1099], ["W", 0.003, 0.3309, 0.0493], ["S", 0.6666, 0.9962, 0.9892], ["S", 0.6686, 0.9979, 0.1108], ["O", 0.9683, 0.5614, 0.2899], ["La", 0.57, 0.2265, 0.4408], ["O", 0.6734, 0.0852, 0.4085], ["Si", 0.757, 0.0076, 0.5923], ["O", 0.0714, 0.4664, 0.376], ["O", 0.1217, 0.356, 0.8876], ["O", 0.0964, 0.9447, 0.5041], ["O", 0.801, 0.9334, 0.7271], ["O", 0.6187, 0.9653, 0.6278], ["Si", 0.0991, 0.8307, 0.5441], ["O", 0.1698, 0.5279, 0.8062], ["O", 0.553, 0.1579, 0.3044], ["O", 0.3295, 0.4287, 0.4449], ["O", 0.0451, 0.8021, 0.8315], ["Si", 0.4616, 0.6228, 0.5718], ["O", 0.8452, 0.9266, 0.602], ["O", 0.884, 0.9967, 0.4382], ["O", 0.9343, 0.7298, 0.5627], ["La", 0.6761, 0.038, 0.325], ["O", 0.793, 0.3882, 0.3803], ["La", 0.4846, 0.5428, 0.3846], ["O", 0.3507, 0.4572, 0.5601], ["La", 0.9886, 0.793, 0.3153], ["La", 0.2119, 0.5314, 0.4889], ["La", 0.7288, 0.8808, 0.8218], ["O", 0.3508, 0.8088, 0.7053], ["La", 0.2164, 0.6893, 0.6324], ["O", 0.0698, 0.9759, 0.3775], ["La", 0.8532, 0.595, 0.8591], ["La", 0.538, 0.856, 0.4502], ["O", 0.5196, 0.8018, 0.8767], ["La", 0.2205, 0.082, 0.82], ["La", 0.3231, 0.1264, 0.3291], ["O", 0.5166, 0.8089, 0.341], ["La", 0.5712, 0.1006, 0.8649], ["O", 0.05, 0.1502, 0.6893], ["O", 0.2088, 0.8966, 0.5922], ["O", 0.8845, 0.2221, 0.7375], ["O", 0.1334, 0.9965, 0.2628], ["O", 0.6396, 0.3191, 0.7164], ["La", 0.8687, 0.4233, 0.6966], ["O", 0.0854, 0.2816, 0.5112], ["La", 0.3494, 0.5427, 0.8549], ["O", 0.0195, 0.6881, 0.6835], ["O", 0.3595, 0.32, 0.6967], ["O", 0.2448, 0.9875, 0.7442], ["O", 0.0356, 0.2051, 0.3748], ["O", 0.6352, 0.7047, 0.4466], ["La", 0.0963, 0.304, 0.6066], ["La", 0.5475, 0.432, 0.7669], ["O", 0.1162, 0.4722, 0.6779], ["O", 0.6218, 0.6488, 0.5724], ["O", 0.6002, 0.9841, 0.7903], ["Si", 0.9274, 0.0976, 0.734], ["O", 0.3071, 0.7139, 0.4189], ["O", 0.2588, 0.4388, 0.3278], ["O", 0.7617, 0.3393, 0.866], ["O", 0.2399, 0.8777, 0.3364], ["O", 0.685, 0.6354, 0.8315], ["O", 0.9576, 0.4508, 0.4618], ["La", 0.5001, 0.0767, 0.7277], ["La", 0.2027, 0.0575, 0.6607], ["La", 0.2106, 0.8772, 0.4343], ["O", 0.4417, 0.136, 0.6414], ["O", 0.9985, 0.1055, 0.7917], ["O", 0.9145, 0.5199, 0.7816], ["O", 0.8548, 0.1786, 0.5902], ["Si", 0.096, 0.3518, 0.3429], ["O", 0.7075, 0.9686, 0.5287], ["La", 0.142, 0.7297, 0.7669], ["O", 0.8378, 0.358, 0.2248], ["O", 0.4729, 0.1804, 0.8046], ["O", 0.3251, 0.3396, 0.8139], ["Si", 0.9555, 0.028, 0.381], ["O", 0.7116, 0.249, 0.5132], ["La", 0.807, 0.8167, 0.5084], ["O", 0.9961, 0.6601, 0.3945], ["La", 0.8725, 0.4813, 0.546], ["O", 0.4142, 0.6463, 0.6301], ["O", 0.4251, 0.7145, 0.5305], ["O", 0.4803, 0.2615, 0.5299], ["La", 0.5073, 0.072, 0.5653], ["O", 0.1378, 0.5411, 0.2274], ["O", 0.441, 0.6024, 0.7671], ["La", 0.9406, 0.3227, 0.828], ["O", 0.7998, 0.0852, 0.8759], ["O", 0.9899, 0.3224, 0.292], ["La", 0.8284, 0.7198, 0.6488], ["O", 0.514, 0.3604, 0.3572], ["La", 0.8682, 0.1874, 0.4796], ["O", 0.7255, 0.6432, 0.3109], ["O", 0.4377, 0.9899, 0.4795], ["O", 0.6312, 0.5962, 0.691], ["O", 0.8483, 0.9586, 0.3326], ["O", 0.1338, 0.726, 0.5108], ["La", 0.2816, 0.6957, 0.3302], ["O", 0.2236, 0.1907, 0.5923], ["La", 0.2658, 0.2258, 0.5002], ["O", 0.0731, 0.4957, 0.5724], ["Si", 0.9871, 0.4476, 0.257], ["La", 0.5028, 0.3781, 0.6227], ["O", 0.3241, 0.9953, 0.8816], ["La", 0.2213, 0.3957, 0.7371], ["La", 0.69, 0.4012, 0.3036], ["Si", 0.9489, 0.4968, 0.4025], ["O", 0.7606, 0.4773, 0.6213], ["La", 0.5443, 0.7708, 0.7024], ["O", 0.3368, 0.1236, 0.4174], ["H", 0.8338, 0.3412, 0.187], ["H", 0.7121, 0.7241, 0.3104], ["H", 0.1007, 0.0295, 0.2342], ["H", 0.1618, 0.5133, 0.1946], ["H", 0.2598, 0.9164, 0.9026], ["H", 0.5367, 0.8, 0.9136], ["H", 0.8419, 0.0947, 0.9097], ["H", 0.1092, 0.2873, 0.9135]]}, "structure_after_r2scan": {"lattice_angstrom": [[10.97, 0.0, 0.0], [-5.485, 9.5, 0.0], [0.0, 0.0, 25.573]], "sites_fractional": [["W", 0.1695, 0.6197, 0.0538], ["S", 0.8365, 0.2849, 0.9907], ["S", 0.8362, 0.2838, 0.1127], ["W", 0.3355, 0.9524, 0.0529], ["S", 0.0031, 0.619, 0.9913], ["S", 0.0012, 0.6185, 0.1141], ["W", 0.1696, 0.1181, 0.0524], ["S", 0.8359, 0.7855, 0.991], ["S", 0.8355, 0.7852, 0.1142], ["W", 0.3358, 0.4519, 0.0528], ["S", 0.0028, 0.1187, 0.9911], ["S", 0.0034, 0.1188, 0.1139], ["W", 0.5015, 0.785, 0.0532], ["S", 0.1701, 0.4552, 0.9922], ["S", 0.1696, 0.4513, 0.1142], ["W", 0.503, 0.2856, 0.0524], ["S", 0.169, 0.9514, 0.9913], ["S", 0.1689, 0.9522, 0.1143], ["W", 0.6695, 0.6184, 0.0526], ["S", 0.3359, 0.2856, 0.9909], ["S", 0.3361, 0.285, 0.1138], ["W", 0.8363, 0.9518, 0.0528], ["S", 0.5023, 0.6184, 0.9915], ["S", 0.5025, 0.6182, 0.1142], ["W", 0.6693, 0.1186, 0.0527], ["S", 0.3349, 0.7856, 0.9918], ["S", 0.3362, 0.7865, 0.1148], ["W", 0.8358, 0.4513, 0.0523], ["S", 0.5027, 0.1185, 0.9914], ["S", 0.503, 0.1196, 0.1142], ["W", 0.0024, 0.786, 0.0528], ["S", 0.6698, 0.4521, 0.9907], ["S", 0.6695, 0.4517, 0.1138], ["W", 0.0037, 0.2858, 0.0523], ["S", 0.6689, 0.9516, 0.9921], ["S", 0.6693, 0.9519, 0.1143], ["O", 0.9822, 0.5942, 0.2866], ["La", 0.572, 0.2473, 0.438], ["O", 0.6681, 0.1019, 0.4021], ["Si", 0.7631, 0.0277, 0.5922], ["O", 0.0649, 0.4846, 0.3731], ["O", 0.124, 0.3451, 0.8937], ["O", 0.0867, 0.9604, 0.5052], ["O", 0.8118, 0.9523, 0.733], ["O", 0.6203, 0.9738, 0.6273], ["Si", 0.0773, 0.8381, 0.5441], ["O", 0.1706, 0.5293, 0.8067], ["O", 0.557, 0.1767, 0.2986], ["O", 0.3176, 0.4439, 0.4397], ["O", 0.0709, 0.8033, 0.8385], ["Si", 0.4578, 0.6374, 0.5705], ["O", 0.8502, 0.9452, 0.601], ["O", 0.8667, 0.0005, 0.4318], ["O", 0.9073, 0.7194, 0.5489], ["La", 0.6668, 0.0432, 0.3199], ["O", 0.7921, 0.4192, 0.3816], ["La", 0.4734, 0.5582, 0.3802], ["O", 0.3462, 0.4778, 0.5517], ["La", 0.9879, 0.8198, 0.3132], ["La", 0.2134, 0.5543, 0.4894], ["La", 0.6943, 0.8588, 0.818], ["O", 0.3511, 0.8159, 0.7031], ["La", 0.2098, 0.7044, 0.6305], ["O", 0.0724, 0.0027, 0.376], ["La", 0.8663, 0.6024, 0.8609], ["La", 0.5357, 0.876, 0.4476], ["O", 0.5039, 0.801, 0.8833], ["La", 0.2384, 0.1075, 0.8171], ["La", 0.3256, 0.1463, 0.3262], ["O", 0.5074, 0.8157, 0.3383], ["La", 0.57, 0.1068, 0.8631], ["O", 0.0469, 0.1739, 0.6875], ["O", 0.1314, 0.8821, 0.6035], ["O", 0.8732, 0.229, 0.7419], ["O", 0.1318, 0.0235, 0.26], ["O", 0.633, 0.3319, 0.7105], ["La", 0.8685, 0.4292, 0.6969], ["O", 0.0805, 0.2929, 0.5102], ["La", 0.3504, 0.5505, 0.8561], ["O", 0.0126, 0.6863, 0.6873], ["O", 0.3641, 0.3319, 0.6998], ["O", 0.2472, 0.998, 0.7434], ["O", 0.017, 0.2211, 0.3734], ["O", 0.6199, 0.7129, 0.4439], ["La", 0.0958, 0.3224, 0.6047], ["La", 0.5609, 0.4518, 0.7665], ["O", 0.1153, 0.4861, 0.6788], ["O", 0.6175, 0.6635, 0.573], ["O", 0.582, 0.9896, 0.7914], ["Si", 0.934, 0.1188, 0.7361], ["O", 0.3028, 0.7358, 0.419], ["O", 0.2453, 0.4474, 0.3224], ["O", 0.7737, 0.3452, 0.8772], ["O", 0.2385, 0.9013, 0.3343], ["O", 0.6949, 0.6452, 0.8369], ["O", 0.9649, 0.4792, 0.461], ["La", 0.4989, 0.0867, 0.7241], ["La", 0.1993, 0.0775, 0.6611], ["La", 0.2101, 0.9031, 0.4363], ["O", 0.4337, 0.1355, 0.6365], ["O", 0.0348, 0.1556, 0.789], ["O", 0.9092, 0.5198, 0.7854], ["O", 0.8486, 0.1997, 0.5959], ["Si", 0.0851, 0.3673, 0.3403], ["O", 0.7155, 0.9961, 0.528], ["La", 0.148, 0.735, 0.7657], ["O", 0.8513, 0.4056, 0.2184], ["O", 0.4836, 0.1976, 0.8034], ["O", 0.3409, 0.3611, 0.8151], ["Si", 0.9507, 0.0444, 0.377], ["O", 0.7161, 0.256, 0.5068], ["La", 0.7916, 0.8258, 0.5063], ["O", 0.0031, 0.6874, 0.3925], ["La", 0.8588, 0.4755, 0.5456], ["O", 0.4019, 0.6428, 0.6299], ["O", 0.4297, 0.7417, 0.5326], ["O", 0.4977, 0.2897, 0.529], ["La", 0.5246, 0.0917, 0.562], ["O", 0.149, 0.5546, 0.2269], ["O", 0.4719, 0.6456, 0.775], ["La", 0.9439, 0.3246, 0.8306], ["O", 0.7917, 0.0738, 0.874], ["O", 0.9772, 0.3393, 0.289], ["La", 0.8401, 0.7309, 0.6442], ["O", 0.5102, 0.3812, 0.3493], ["La", 0.8747, 0.2039, 0.4701], ["O", 0.7341, 0.6565, 0.2959], ["O", 0.4405, 0.0129, 0.478], ["O", 0.6409, 0.617, 0.6905], ["O", 0.8543, 0.9767, 0.3255], ["O", 0.1571, 0.7644, 0.5169], ["La", 0.2685, 0.7136, 0.3314], ["O", 0.2376, 0.221, 0.593], ["La", 0.2752, 0.2541, 0.5007], ["O", 0.0722, 0.5136, 0.5716], ["Si", 0.9937, 0.4753, 0.2554], ["La", 0.5088, 0.3907, 0.6248], ["O", 0.3241, 0.02, 0.8886], ["La", 0.2254, 0.4105, 0.7357], ["La", 0.6941, 0.4197, 0.3013], ["Si", 0.9506, 0.5234, 0.4021], ["O", 0.7635, 0.4899, 0.6213], ["La", 0.5498, 0.784, 0.6959], ["O", 0.3389, 0.1475, 0.4158], ["H", 0.8323, 0.329, 0.1949], ["H", 0.6955, 0.7187, 0.296], ["H", 0.0808, 0.0629, 0.2431], ["H", 0.1912, 0.4982, 0.2187], ["H", 0.2438, 0.9252, 0.8857], ["H", 0.5476, 0.823, 0.9173], ["H", 0.8452, 0.0883, 0.9056], ["H", 0.1304, 0.2606, 0.8909]]}, "definitions": "The barrier for holes is the channel's valence edge less the insulator's, and that for electrons is the insulator's conduction edge less the channel's. By our own rule, the glass's valence edge passes over one filled level for every 20 anions, which in oxides usually puts it 0.2 to 0.7 eV under the highest, and with nitrogen can put it further. Its conduction edge passes over up to as many empty levels that are spread over fewer than ten atoms.", "run_times": ["r²SCAN and HSE06 on the channel in our DFT code, 2 runs (3 to 12 atoms): 22 to 28 s each on 16 vCPUs (AMD EPYC, Intel Xeon).", "melt, quench and vibrations of the glass with PET-MAD, 6 runs (91 atoms): 763 to 1,144 s each on 4 vCPUs (Intel Xeon).", "r²SCAN relaxation of the glass in our DFT code, 6 runs (91 atoms): 180 to 575 s each on 16 vCPUs (AMD EPYC, Intel Xeon).", "levels of the glass in our DFT code, once with HSE06 and twice with dielectric-dependent PBE0, 6 runs (91 atoms): 192 to 446 s each on 16 vCPUs (AMD EPYC, Intel Xeon).", "melt and quench of the film with PET-MAD, 16 runs (116 atoms): 871 to 2,004 s each on 4 vCPUs (AMD EPYC, Intel Xeon).", "relaxation of the sheet on the film with PET-MAD and D3, 16 runs (152 atoms): 375 to 626 s each on 4 vCPUs (AMD EPYC).", "r²SCAN+rVV10 relaxation of the stack in our DFT code, 16 runs (152 atoms): 110 to 312 s each on 16 vCPUs (AMD EPYC, Intel Xeon)."]}